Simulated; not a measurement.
{"formula": "Ag2MnSnTe4", "space_group": "Pmn2_1", "property": "band gap", "method": {"name": "HSE06, without phonons or spin–orbit coupling, but for the values that name the coupling", "program": "dft", "known_error": "In our tests on eight chalcogenides of divalent manganese, HSE06 missed the measured gap by 0.3 eV on average, and was about 1 eV too narrow in the one oxide."}, "notes": ["Whether the gap is direct is judged in the zone of the magnetic cell, which is twice as large as the crystal's primitive cell and folds its bands.", "HSE06 can hold up moments and open a false gap in a compound that is really a metal, as many with one d electron or a mixed valence are.", "That is with the moments along c, and is only an estimate, since a magnet's band edges may be other states in the two methods.", "The remaining notes are on the crystal's structure and ground state.", "r²SCAN+rVV10 can choose the wrong magnetic order, or give one to a crystal that really has none."], "caution": "The crystal's structure or ground state is in some doubt; see the notes after the results.", "structure": {"cell": {"a": 8.891, "b": 7.829, "c": 7.433}, "sites": [["Ag", "4b", 0.2525, 0.1755, 0], ["Mn", "2a", 0, 0.6579, 0.0173], ["Sn", "2a", 0, 0.3374, 0.5131], ["Te", "2a", 0, 0.3332, 0.1393], ["Te", "2a", 0, 0.665, 0.6508], ["Te", "4b", 0.2535, 0.1602, 0.63]], "relaxed_in": "r²SCAN+rVV10", "starting_structure": "a guess, made by putting other elements into a known structure and scaling its cell"}, "values": {"band_gap_eV": 0.96, "gap_type": "direct", "least_direct_gap_eV": 0.96, "band_gap_with_spin_orbit_eV": 0.84}, "ground_state": {"method": "r²SCAN+rVV10", "program": "dft", "energy_above_hull_meV_per_atom": 42, "band_gap_eV": 0.51, "band_gap_with_spin_orbit_eV": 0.4, "magnetic_order": "antiferromagnetic"}, "notes_on_the_results": {"notes": ["The gap with spin–orbit coupling is HSE06's, less the 0.12 eV that the coupling takes from the gap in r²SCAN+rVV10 on this structure.", "The coupling changes the ground state's gap by at most a third, and on average narrows its direct gaps by under a third of the least one, so the bands are taken not to be inverted by it.", "The remaining notes are on the crystal's structure and ground state.", "The ground state's band edges weren't searched for again with spin–orbit coupling, so its gap with that may be too wide."]}, "run_times": {"this_property": ["HSE06 single point with band energies, 2 runs (32 atoms, 9 k-points, bands at 3 k-points, spin-polarised): 99 s to 1.7 min each on 32 vCPUs (AMD EPYC).", "PBEsol+U single point, 2 runs (32 atoms, 4 k-points, spin-polarised): 30 to 34 s each on 4 vCPUs (AMD EPYC).", "PBEsol+U search for the lowest filling of the orbitals (32 atoms, 4 k-points, spin-polarised, light settings): 38 s on 4 vCPUs (AMD EPYC).", "Together these used 1.9 vCPU-hours."]}}